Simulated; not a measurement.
{"formula": "BaMgPd", "space_group": "P4/nmm", "property": "Bader charges", "method": {"name": "r²SCAN, with Bader's analysis of the density", "program": "our DFT code", "known_error": "In our tests on over 100 crystals, our DFT code's and VASP's mean charges of an element differed by 0.01 e in the median, and by about 0.3 e at most, in perchlorates, where our DFT code's match a calculation with all the electrons."}, "notes": ["A Bader charge is not an oxidation state: in a salt it's usually smaller, and in an alloy it also counts how the atoms share the space.", "Our own script averages the atoms' charges, and gives any maximum of the density on a bond between two like atoms of a non-metal or metalloid to those atoms.", "Electrons between the atoms, as in an electride, count as an atom's unless the density has a maximum there."], "values": {"mean_charges_e": {"Ba": 1.05, "Mg": 1.38, "Pd": -2.44}, "mean_basin_volumes_Å3": {"Ba": 33.2, "Mg": 8.2, "Pd": 44.2}}, "structure": {"origin_choice": 2, "cell": {"a": 4.456, "c": 8.616}, "sites": [["Ba", "2c", 0.25, 0.25, 0.3313], ["Mg", "2a", 0.75, 0.25, 0], ["Pd", "2c", 0.25, 0.25, 0.8118]], "relaxed_in": "r²SCAN", "starting_structure": "a calculated one from the Open Quantum Materials Database"}, "ground_state": {"method": "r²SCAN", "program": "our DFT code", "energy_above_hull_meV_per_atom": 6, "magnetic_order": "none"}, "run_times": {"this_property": ["Our DFT code, r²SCAN single point with Bader charges (6 atoms, 512 k-points): 14 s on 4 vCPUs (AMD EPYC)."]}}